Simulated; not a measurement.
{"formula": "Cu2B2SeS3", "space_group": "C2", "property": "Seebeck coefficient against doping and temperature", "of": {"carriers": "holes"}, "method": {"name": "Boltzmann equation at a constant relaxation time, on HSE06's bands with spin–orbit coupling, as our own script fitted them to its levels and r²SCAN's", "program": "The DFT code and BoltzTraP2 26.3.1"}, "notes": ["BoltzTraP2 interpolated the bands from 373 k-points that symmetry leaves distinct, and misses further points near the edges by about 1 meV.", "Each mass is that of one parabolic band with as many holes and the same conductivity or Seebeck coefficient.", "The values without an axis are for grains of all orientations side by side. In so low a symmetry the axes are the conductivity's principal ones, which are found anew at each doping and temperature.", "While one sign of carrier conducts, the coefficient depends on how the relaxation time changes with energy, and not on its length. The second set of values has scattering in proportion to the density of states, which in doped crystals missed measurements by more, nearly always falling short, and sometimes had the wrong sign.", "Doping only moves the Fermi level in the static crystal's bands, which is crude at 10²¹ per cm³. Phonon drag and polarons are left out, and whether the crystal can be so doped or so heated isn't calculated.", "The remaining notes are on the crystal's structure and ground state.", "r²SCAN puts Cu's and Ag's filled d levels too high, so such a compound's gap is typically 0.6 to 1.1 eV too narrow, and can close."], "caution": "Some of these results are doubtful; see the notes after them.", "structure": {"cell": {"a": 10.436, "b": 5.014, "c": 5.116, "beta": 118.37}, "sites": [["Cu", "4c", 0.1335, 0, 0.8728], ["B", "4c", 0.1283, 0.5226, 0.3879], ["Se", "2a", 0, 0.3104, 0], ["S", "2b", 0, 0.7168, 0.5], ["S", "4c", 0.2499, 0.7674, 0.3059]], "relaxed_in": "r²SCAN", "starting_structure": "a calculated one from the Open Quantum Materials Database"}, "values": {"net_doping_per_cm3": [1e+18, 1e+19, 1e+20, 1e+21], "seebeck_coefficient_microvolt_per_K": {"300 K": [454, 263, 119, 63], "600 K": [596, 400, 225, 117], "900 K": [693, 495, 307, 157]}, "seebeck_coefficient_with_scattering_by_density_of_states_microvolt_per_K": {"300 K": [377, 187, 45, -10], "600 K": [485, 289, 112, 5], "900 K": [564, 366, 178, 36]}, "seebeck_coefficient_by_axis_microvolt_per_K": {"best conducting": {"300 K": [454, 263, 117, 51], "600 K": [586, 390, 213, 94], "900 K": [671, 474, 285, 131]}, "second": {"300 K": [458, 267, 122, 67], "600 K": [602, 407, 232, 125], "900 K": [702, 505, 316, 166]}, "third": {"300 K": [444, 255, 123, 106], "600 K": [636, 442, 280, 183], "900 K": [766, 569, 381, 218]}}, "conductivity_over_relaxation_time_1e18_per_ohm_m_s": {"300 K": [0.051, 0.5, 4.4, 29], "600 K": [0.04, 0.4, 3.7, 26], "900 K": [0.03, 0.3, 2.9, 22]}, "conductivity_over_relaxation_time_by_axis_1e18_per_ohm_m_s": {"best conducting": {"300 K": [0.095, 0.94, 8.2, 49], "600 K": [0.073, 0.72, 6.6, 41], "900 K": [0.051, 0.51, 4.8, 34]}, "second": {"300 K": [0.044, 0.43, 3.9, 27], "600 K": [0.036, 0.35, 3.3, 25], "900 K": [0.028, 0.28, 2.7, 22]}, "third": {"300 K": [0.013, 0.13, 1.0, 10], "600 K": [0.011, 0.11, 1.1, 12], "900 K": [0.011, 0.11, 1.1, 12]}}, "fermi_level_below_the_valence_band_top_eV": {"300 K": [-0.07, 0.0, 0.09, 0.26], "600 K": [-0.21, -0.09, 0.04, 0.23], "900 K": [-0.4, -0.22, -0.03, 0.19]}, "conductivity_mass_in_electron_masses": {"300 K": [0.56, 0.57, 0.65, 0.98], "600 K": [0.7, 0.71, 0.77, 1.1], "900 K": [0.93, 0.94, 0.98, 1.3]}, "seebeck_mass_in_electron_masses": {"300 K": [0.74, 0.76, 0.96, 2.1], "600 K": [1.1, 1.1, 1.3, 2.2], "900 K": [1.6, 1.6, 1.7, 2.2]}, "highest_power_factor_over_relaxation_time_1e10_W_per_m_K2_s": {"300 K": 11, "600 K": 36, "900 K": 55}, "doping_at_that_power_factor_per_cm3": {"300 K": 1e+21, "600 K": 1e+21, "900 K": 1e+21}, "seebeck_coefficient_at_that_power_factor_microvolt_per_K": {"300 K": 63, "600 K": 117, "900 K": 157}, "with_a_coefficient_of_at_least_100_microvolt_per_K": {"highest_power_factor_over_relaxation_time_1e10_W_per_m_K2_s": {"300 K": 6.7}, "doping_at_that_power_factor_per_cm3": {"300 K": 2e+20}, "seebeck_coefficient_at_that_power_factor_microvolt_per_K": {"300 K": 101}}, "gap_of_these_bands_eV": 2.56}, "ground_state": {"method": "r²SCAN", "program": "dft", "energy_above_hull_meV_per_atom": 21, "magnetic_order": "none"}, "notes_on_the_results": {"notes": ["The bands are r²SCAN's, corrected by a fit to HSE06's own levels at 55 k-points. Near the edges the fit misses a point that is left out of it by about 3 meV, on average.", "The bands have a gap of 2.56 eV, against a gap of 1.80 eV in r²SCAN with spin–orbit coupling.", "Within 0.3 eV of their top, the valence bands have maxima at Γ (one valley), at a point near k = (0.64, 0, −0.63) (2 valleys, with one spin, 0.26 eV lower) and at Γ (one valley, 0.28 eV lower). Here k is in the reciprocal axes of the conventional cell. Valleys with a barrier of under 15 meV between them count as one. Where the coupling parts the spins, a valley that is named for a point may lie beside it.", "The highest power factor is sought among the dopings of 10¹⁷ to 10²¹ per cm³ that give the coefficient the carriers' own sign, and leave the Fermi level within 0.5 eV of the gap. At 300, 600 and 900 K it is still rising at one of those limits. At 300 K its coefficient is under 100 μV/K in size, so the carriers' own conduction of heat would leave a poor thermoelectric."], "on_the_method": {"known_error": "In our only tests with gaps over 1 eV in r²SCAN, on three oxides and TiCoSb, whose gaps reach 2.2 eV, it fell short of all 14 measured coefficients, typically by a third."}}, "run_times": {"this_property": ["r²SCAN+SOC single point with band energies, 5 runs (8 atoms, 75 k-points): from 11 s (bands at 17 k-points) to 27 s (bands at 144 k-points) on 16 vCPUs (AMD EPYC), summing to 97 s.", "r²SCAN+SOC single point with band energies, 2 runs (8 atoms, 75 k-points): 19 s (bands at 9 k-points) and 21 s (bands at 4 k-points) on 4 vCPUs (AMD EPYC).", "Gaussian-process model of a hybrid's correction to the bands, 3 runs: 2 to 3 s each on 4 vCPUs (AMD EPYC), summing to 8 s.", "HSE06+SOC single point with band energies, 2 runs (8 atoms, 48 k-points, light settings): 1.9 min (bands at 17 k-points) and 2.1 min (bands at 21 k-points) on 16 vCPUs (AMD EPYC).", "BoltzTraP2, band interpolation and Boltzmann transport (8 atoms, 14 bands, 373 irreducible k-points): 12 s on 4 vCPUs (AMD EPYC).", "BoltzTraP2, band interpolation and search for valleys (8 atoms, 14 bands, 373 irreducible k-points): 6 s on 4 vCPUs (AMD EPYC).", "Together these used 95 vCPU-minutes."]}}